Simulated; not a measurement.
{"formula": "BiAlO3", "space_group": "R3c", "property": "point defect", "of": {"defect": "O vacancy"}, "method": {"name": "r²SCAN supercell at one k-point, searched from several starting structures in PBEsol, corrected for its size, and set against HSE06's band edges", "program": "VASP 6.6.1, with our DFT code for the band edges and the permittivity, and pydefect 0.10.1 for the correction", "known_error": "Seven anion vacancies' levels were 0.6 eV from measured ones on average; formation energies were 0.5 eV off for Schottky and Frenkel pairs, nearly all in halides, and a like calculation of neutral oxygen vacancies was 0.8 eV off."}, "notes": ["Charges from +2 to −4 were calculated, in a supercell of 80 atoms whose images lie 10.7 Å apart. There, at one mean-value k-point, away from Γ, VASP relaxed 19 defect structures with PBEsol, and then, with r²SCAN, the best at each charge that the defect held. A relaxation stops, often at its first step in the second functional, once it is predicted to gain under 4 meV more in the first or 8 meV in the second, and that gain is counted. One that runs out of steps may have up to 50 meV left. The size correction (after Kumagai and Oba) uses a static permittivity of 30 to 56 by axis.", "Only the nearest neighbours are listed, so longer bonds may be left out. In such a compound of Bi, HSE06's gap may be too wide as well as too narrow, and the levels' depths err with it. The edges' error also passes into the formation energies of charged states, and of those with a shallow or localised carrier.", "The remaining notes are on the crystal's structure and ground state.", "The measured crystal that matches it was made under high pressure, and may be only metastable at normal pressure.", "A real form can lie above another if it is made at high pressure or temperature. DFT can also misrank two forms, as r²SCAN puts rutile above anatase, and hcp Co above bcc.", "With spin–orbit coupling a gap in r²SCAN is usually too narrow, so it needn't be nearer the real one than the gap without."], "caution": "Some of these results are doubtful; see the notes after them.", "structure": {"cell": {"a": 5.373, "c": 13.358}, "sites": [["Bi", "6a", 0, 0, 0], ["Al", "6a", 0, 0, 0.2241], ["O", "18b", 0.1352, 0.3445, 0.295]], "relaxed_in": "r²SCAN", "starting_structure": "a measured one from the Crystallography Open Database"}, "values": {"host_band_gap_eV": 4.14, "stable_charges": [2, 0, -2], "transition_levels": [{"charges": "+2/0", "above_valence_band_eV": 2.98, "below_conduction_band_eV": 1.16}, {"charges": "0/-2", "above_valence_band_eV": 3.92, "below_conduction_band_eV": 0.22}], "formation_energy_with_fermi_level_at_valence_band_top_eV": {"+2": -2.84, "+1": 0.28, "0": 3.11, "-1": 7.22, "-2": 10.94, "-3": 15.27, "-4": 19.51}, "formation_energy_with_fermi_level_in_mid_gap_eV": 1.3, "growth_for_these_energies": {"favours_the_defect": "most", "chemical_potentials_from_elements_at_0_K_eV": {"O": -2.14}, "in_equilibrium_with": ["the phases into which the crystal would decompose, in its place", "elemental Bi", "solid Bi₂Al₄O₉ from the Materials Project"]}, "opposite_growth": {"chemical_potentials_from_elements_at_0_K_eV": {"O": -1.1}, "in_equilibrium_with": ["the phases into which the crystal would decompose, in its place", "O₂ gas at 1000 K and 1 bar"], "adds_to_formation_energy_eV": 1.04}, "capture_of_a_carrier": {"charge_before": 0, "captures": "hole", "zero_phonon_line_eV": 2.83, "relaxation_energy_eV": 0.92, "mean_phonon_energy_meV": 46, "huang_rhys_factor": 19.7, "classical_barrier_to_nonradiative_capture_eV": 0.99, "emission_peak_if_radiative_eV": 1.91, "emission_width_at_300_K_eV": 0.57}}, "ground_state": {"method": "r²SCAN", "program": "our DFT code", "energy_above_hull_meV_per_atom": 53, "magnetic_order": "none"}, "notes_on_the_results": {"notes": ["Aligned by the mean electrostatic potential, HSE06's valence-band top lies 0.67 eV below r²SCAN's, and its conduction-band bottom 0.06 eV above r²SCAN's, whose gap is 3.41 eV with the supercell's settings. These values leave out spin–orbit coupling, which narrows the ground state's gap by 0.43 eV. Unless it is said below, a deep level stays put while those edges move, so its depth changes by that edge's shift.", "The level (+2/0) takes more than one electron at once (negative U), and there the charge +1 lies 0.15 eV higher. The level (0/−2) takes more than one electron at once (negative U), and there the charge −1 lies 0.19 eV higher.", "At a charge of +2, its 2 nearest Al (at first 1.87 to 1.98 Å away) move about 0.25 Å outwards. At a charge of 0, its 2 nearest Al (at first 1.87 to 1.98 Å away) move about 0.2 Å outwards. At a charge of −2, its 2 nearest Al (at first 1.87 to 1.98 Å away) move about 0.25 Å outwards.", "At a charge of −4 it or the atoms near it can rearrange, but the best such structure that was found misses being stable by 0.29 eV where it comes nearest: one Bi atom nearby moves 1.0 Å towards the site, and then has 2 Al at 2.76 to 2.79 Å, 9 O at 2.81 to 3.32 Å and 2 Bi at 2.92 Å, while one other Bi atom moves 0.6 Å towards the site.", "These energies put the crystal 53 meV per atom above its competing phases of other formulas, so it is taken as level with them, which narrows the chemical potentials' range or fixes them.", "At a charge of 0 the defect can capture a hole from the valence-band top, which frees 2.83 eV. The atoms then move, by 5.0 amu^½ Å in mass-weighted distance, and give 0.92 eV to phonons, so the emission peaks at 1.91 eV. Of that relaxation, 0.32 eV is the correction for the cell's size, mostly for the ions' polarisation beyond it. The motion and its forces are only those within the cell. By the forces that set off that motion, the phonons' mean energy is 46 meV, and so the Huang–Rhys factor is 20. That makes the band 0.49 eV wide at half its height in the cold, and 0.57 eV at 300 K. The two states' parabolas cross 0.99 eV up, which is the classical barrier to capture without light. Any error in HSE06's gap passes into these energies. This capture is at the level (+1/0), 2.83 eV above the valence-band top and 1.31 eV below the conduction-band bottom. That isn't among the levels above, since the state at a charge of +1 misses being stable by 0.15 eV where it comes nearest. In that state, with one unpaired electron and 39% of the atoms' spin on one Bi, its 2 nearest Al (at first 1.87 to 1.98 Å away) move about 0.2 Å outwards. Stiff modes rule the phonons' mean energy, so the Huang–Rhys factor is a lower bound. The hole is taken from its band's edge, though by this method it first traps itself in this crystal, by 0.39 eV, which would lower the zero-phonon line by as much. In our tests in GaN, this method's emission peaks were 0.15 to 0.9 eV too low.", "That near the conduction-band bottom, and at so high a charge, (0/−2) may not lie in the gap at all, given the error of the correction for the cell's size.", "O₂ is taken as no richer than at 1000 K and 1 bar, and all else is at 0 K. With the Fermi level less than 1.42 eV above the valence-band top its energy is below zero, so it would form until it had pushed the Fermi level back. No growth is in equilibrium with so unstable a crystal. Its own atoms' chemical potentials are on average 0.05 eV higher than those that are used, and one element's may be several times that, which would shift the formation energies, but not the levels.", "The remaining notes are on the crystal's structure and ground state.", "Another structure of this formula, one built by analogy with a form of BiGaO₃, in space group Pcca, lies 7 meV per atom below the crystal.", "Without spin–orbit coupling, a wide gap in r²SCAN of an oxide of Bi is typically within about 10% of the measured edge of absorption."]}, "run_times": {"this_property": ["Our DFT code, r²SCAN single point (10 atoms, 108 k-points): 6 s on 4 vCPUs (AMD EPYC).", "Our DFT code, HSE06 single point with band energies (10 atoms, 4×4×4 k-mesh, bands at 1 k-point): 13 s on 16 vCPUs (AMD EPYC).", "Our DFT code, r²SCAN single point with band energies (10 atoms, 196 k-points, bands at 4 k-points): 8 s on 4 vCPUs (AMD EPYC).", "Our DFT code, r²SCAN DFPT Γ-point phonons, permittivity and Born charges with their ground state (10 atoms, 108 k-points, further k-points of its own for the field's response): 13 s on 16 vCPUs (AMD EPYC).", "pydefect, finite-size charge corrections, 24 runs: 2 to 3 s each on 4 vCPUs, summing to 61 s.", "Its runs, timed or not, include those on the perfect crystal, and any on an element, but not those behind its hull of competing phases."]}}